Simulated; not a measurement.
{"formula": "In3GaO6", "space_group": "Ia-3", "property": "orbital make-up of the electronic states", "method": {"name": "r²SCAN, with Löwdin's projections of the states", "program": "our DFT code", "known_error": "In our tests on 61 crystals, our DFT code and VASP agreed within 0.05 eV on a centre and 1 point on a share nine times in ten, but another choice of orbitals often changes a share by 10 to 60% of itself, and typically moves a centre by 0.1 eV, or by 0.3 for an early metal's d and 0.7 for a metal's p."}, "notes": ["Our DFT code projects the states on free atoms' orbitals, made orthogonal by Löwdin's method, and our own script averages over energy, so counts and shares are approximate.", "A shell's centre is the mean energy of the middle 80% of its filled states, over all its element's atoms, and its marks are the means around their 10% and 90% points. Its count includes its share of the bonds, so a formally empty shell has one too.", "What a shell has below the lowest energy that is counted, as in the 2s bands of N, O and F, is left out, so its count can be short.", "Energies are from the valence-band top, and states are counted down to −12 eV, or −17 for In 5s and Ga 4s. A shell may have gaps between its marks, so its centre is a mean and needn't be a level. Weight in a distant band can pull a mark far out, and the centre too.", "The shares of the highest filled and the lowest empty state are means over any states that are degenerate with them. Those within 0.3 eV can differ, since a flatter band nearby can outweigh that state.", "The rest of the states lies in shells that aren't named, such as most elements' outer s, or in no orbital, as between the atoms.", "These states are calculated without spin–orbit coupling, which would split In 5p.", "The remaining notes are on the crystal's structure and ground state.", "The gap of an oxide of Zn, Cd, In or tetravalent Sn in r²SCAN is often half the real one."], "caution": "The crystal's structure or ground state is in some doubt; see the notes after the results.", "values": {"filled_shells": {"In 5s": {"electrons_per_atom": 0.5, "centre_eV": -4.59, "lower_mark_eV": -5.5, "upper_mark_eV": -2.9}, "In 5p": {"electrons_per_atom": 0.7, "centre_eV": -2.83, "lower_mark_eV": -4.5, "upper_mark_eV": -1.2}, "Ga 4s": {"electrons_per_atom": 0.6, "centre_eV": -5.37, "lower_mark_eV": -6.1, "upper_mark_eV": -3.5}, "Ga 4p": {"electrons_per_atom": 0.8, "centre_eV": -3.12, "lower_mark_eV": -4.7, "upper_mark_eV": -1.5}, "O 2p": {"electrons_per_atom": 4.9, "centre_eV": -2.07, "lower_mark_eV": -4.7, "upper_mark_eV": -0.3}}, "shares_within_0.3_eV_of_the_valence_band_top_percent": {"O 2p": 95, "the rest": 4}, "shares_within_0.3_eV_of_the_conduction_band_bottom_percent": {"In 5s": 46, "Ga 4s": 14, "O 2p": 7, "In 5p": 4, "Ga 4p": 1, "the rest": 29}, "shares_of_the_highest_filled_state_percent": {"O 2p": 96, "the rest": 4}, "shares_of_the_lowest_empty_state_percent": {"In 5s": 52, "Ga 4s": 15, "In 5p": 2, "O 2p": 1, "the rest": 30}}, "structure": {"cell": {"a": 9.935}, "sites": [["In", "24d", 0.2864, 0, 0.25], ["Ga", "8a", 0, 0, 0], ["O", "48e", 0.0868, 0.1331, 0.6291]], "relaxed_in": "r²SCAN", "starting_structure": "an ordered model of a disordered alloy, made by putting other elements into a structure from the Materials Project or the Crystallography Open Database and relaxing it with the learned potential PET-OMat"}, "ground_state": {"method": "r²SCAN", "program": "our DFT code", "energy_above_hull_meV_per_atom": 39, "magnetic_order": "none"}, "notes_on_the_results": {"notes": ["The remaining notes are on the crystal's structure and ground state.", "Another structure of this formula, one from Alexandria in space group R-3, lies 19 meV per atom below the crystal."]}, "run_times": {"this_property": ["Our DFT code, r²SCAN single point with density of states (40 atoms, 4×4×4 k-mesh, 8×8×8 k-mesh for the density of states): 37 s on 16 vCPUs (AMD EPYC)."]}}